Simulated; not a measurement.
{"property": "XPS core-level shifts at a defect", "host": "silicon", "formula": "Si", "space_group": "Fd-3m", "defect": "N on a site of Si next to Te on a site of Si", "symbol": "N_Si–Te_Si(+1)", "charge": 1, "series": ["Core-level shifts of N in silicon", "Core-level shifts of Te in silicon", "Core-level shifts of the host's atoms around a guest on a site of Si next to Te on a site of Si in silicon"], "method": "Every value is calculated by DFT, and not measured, in the plane-wave PAW program VASP 6.6.1. The cell has 216 sites, on a lattice from r²SCAN in our DFT code, with one mean-value k-point, a cutoff of 410 eV and the PAW files N, Si_GW and Te_GW. The start is the lowest state of this charge in an earlier search of many sites, shapes and spins, in r²SCAN and HSE06. Its relaxation is in the meta-GGA r²SCAN, as a closed shell. That state's bonds, charges and core levels are used to choose at most three atoms, within 5.5 Å of the defect. On that structure, r²SCAN, the screened hybrid HSE06 and the GGA PBEsol give each one's binding energy as the difference of two total energies (ΔSCF), without and with a whole core hole. Its electron leaves the cell, the valence electrons relax, and the atoms and the other core electrons are held. The hole has no spin, and there is no spin–orbit coupling. Such an energy holds a constant of the PAW file, so only its shift is given, from a reference in the same supercell. Our own code aligns each cell with the perfect one by its far atoms' core levels, and takes out the potential of a charged defect's images, as Kumagai and Oba's point charges (Phys. Rev. B 89, 195205) in the crystal's calculated static permittivity. The warm-ups start from neutral atoms' density, which in a charged cell draws a harmless warning from VASP's mixer (BRMIX).", "definitions": "A positive shift is to a higher binding energy. It's that between two peaks of one sample, with one Fermi level, in the limit of few defects. A defect that moves the Fermi level also moves all the peaks together, which isn't counted. A charged defect's own potential is counted, with no screening by free carriers or by a nearby defect of the other sign. The initial-state part is from the Kohn–Sham core level in the ground state, and the screening part is the rest, which is negative where the electrons screen the hole better than at the reference. The final state is the one that an SCF with a closed shell reached, and there are no satellites, widths or intensities. Few atoms lie beside a dilute defect, so a shift doesn't show that its peak could be seen. A small v is a vacancy.", "lab_check": "This method missed its lab check, whose mark was a mean miss of 25%. On 36 shifts of a host's atom with one or two known bonds changed, r²SCAN's mean miss was 0.63 eV, or 56% of the measured shifts' mean size (59% in HSE06 and 52% in PBEsol). Of the 34 that were measured at 0.3 eV or more, it gave 33 the right sign and 1 almost no shift, but it gave the smaller shift of Si–H in silicon the wrong sign. All are lines of O, C, Si, Ge or As, so no metal's line was checked, and none was measured at a lone defect in a bulk crystal. They are of the same bond at a surface, at an interface or in a film, where its strain, screening and charge differ. Our shift was too large in 13 of the 14 where our defect was charged (mostly O–H), and too small in 15 of the 22 where it was neutral. On 6 shifts between two forms of a guest, mostly in heavily doped or implanted samples, r²SCAN's mean miss was 2.55 eV (89%), with every sign right. Most of that miss is from two shifts in SiO₂ between forms of opposite charge, which it made about 2.5 times too large.", "known_error": "In our tests in r²SCAN, a cell about twice as large moved 35 shifts at 16 charged defects by a mean 0.02 eV (1.5% of their mean size) and at most 0.08, and 12 shifts at 6 neutral ones by a mean 0.04 eV (6%) and at most 0.15, at a deep defect in silicon. A cutoff of 600 eV with harder PAW files for the light elements moved 20 shifts by a mean 0.01 eV (0.7%). Like atoms' core levels in the perfect cells differ by up to 0.04 eV, and mostly by under 0.01, so a shift of under 0.1 eV means little. Searching 61 defects again, with three times the random moves, found a lower state at 7 of their 183 stable charges (4%).", "notes": ["With one k-point, atoms that should be alike beside a deep defect in silicon can differ in their places and shifts, and the most shifted of them is the one given. ", "In our tests on a few gas molecules, the frozen core of this PAW file for Si made Si 2p shifts about 10% larger than all-electron ΔSCF's in PySCF with bonds to F or Cl, and about 20% with bonds to O."], "lines": [{"line": "N 1s", "atom": "N1", "which": "the defect's own N", "neighbours_in_r²SCAN": "3 Si at 1.83 to 1.84 Å", "against": "the line of N_Si(-1) in the same crystal", "shift_eV": {"r²SCAN": 0.73, "HSE06": 0.75, "PBEsol": 0.69}, "agreement_between_methods": "The three methods agree on the sign. They span 0.06 eV, or 8% of their mean size.", "parts_in_r²SCAN_eV": {"initial_state": 0.63, "screening": 0.1}, "alignment_and_images_included_in_r²SCAN_eV": 0.45, "reference_sites_in_r²SCAN": [{"neighbours": "3 Si at 1.83 Å"}]}, {"line": "Te 3d", "atom": "Te2", "which": "the defect's own Te", "neighbours_in_r²SCAN": "3 Si at 2.57 Å and 1 N at 3.11 Å", "against": "the line of Te_Si(+2) in the same crystal", "shift_eV": {"r²SCAN": -1.03, "HSE06": -1.05, "PBEsol": -0.93}, "agreement_between_methods": "The three methods agree on the sign. They span 0.12 eV, or 12% of their mean size.", "parts_in_r²SCAN_eV": {"initial_state": -1.16, "screening": 0.13}, "alignment_and_images_included_in_r²SCAN_eV": -0.25, "reference_sites_in_r²SCAN": [{"neighbours": "4 Si at 2.62 Å"}]}, {"line": "Si 2p", "atom": "Si4", "which": "the Si whose bonds the defect changes most, or one of several such, which is on or near a site of its own, 1.8 Å from the nearest part of the defect", "neighbours_in_r²SCAN": "1 N at 1.83 Å and 3 Si at 2.35 to 2.44 Å", "against": "the line of Si in the perfect crystal", "shift_eV": {"r²SCAN": 1.18, "HSE06": 1.2, "PBEsol": 1.08}, "agreement_between_methods": "The three methods agree on the sign. They span 0.12 eV, or 10% of their mean size.", "parts_in_r²SCAN_eV": {"initial_state": 1.1, "screening": 0.08}, "alignment_and_images_included_in_r²SCAN_eV": 0.21, "reference_sites_in_r²SCAN": [{"neighbours": "4 Si at 2.36 Å"}]}], "structure_in_r²SCAN": {"shape": "One N lies 0.75 Å from a 4-fold site of Si, with 3 Si at 1.83 to 1.84 Å. One Te lies on a 4-fold site of Si, with 3 Si at 2.57 Å and 1 N at 3.11 Å. Those two atoms are 3.11 Å apart.", "largest_force_eV_per_Å": 0.02, "triplet_above_the_closed_shell_at_this_structure_and_k_point_eV": 1.02, "nearest_and_most_shifted_atoms": {"columns": "atom, x, y and z (Å from the defect's middle), and initial-state shift (eV; N 1s, Si 2p and Te 3d) from its own site in the perfect crystal, or for one of the defect's own atoms from its reference", "rows": ["N1 -0.898 -0.898 -0.901 +0.63", "Te2 0.898 0.898 0.901 -1.16", "Si3 -1.722 0.518 -1.722 +1.10", "Si4 0.518 -1.723 -1.722 +1.10", "Si5 -1.720 -1.721 0.521 +1.09", "Si6 2.418 -0.512 2.422 +0.81", "Si7 -0.511 2.419 2.422 +0.81", "Si8 2.419 2.419 -0.513 +0.81", "Si9 -3.211 -0.518 -3.210 +0.07", "Si10 -0.519 -3.211 -3.211 +0.07", "Si11 -3.210 -3.210 -0.517 +0.07", "Si12 -0.464 2.106 -3.074 +0.39", "Si13 2.106 -0.465 -3.074 +0.39", "Si14 -3.072 2.105 -0.461 +0.40", "Si15 2.105 -3.072 -0.462 +0.40", "Si16 -3.073 -0.461 2.104 +0.40", "Si17 -0.461 -3.074 2.104 +0.40"]}, "references": {"N_Si(-1)": "One N lies 0.76 Å from a 4-fold site of Si, with 3 Si at 1.83 Å.", "Te_Si(+2)": "One Te lies on a 4-fold site of Si, with 4 Si at 2.62 Å."}, "primitive_cell_Å": ["0.0000 2.7221 -2.7221", "-2.7221 -2.7221 0.0000", "0.0000 2.7221 2.7221"], "supercell_matrix": [[-3, -6, -3], [-3, 0, 3], [-3, 0, -3]], "nearest_image_Å": 16.3}, "run_times": ["r²SCAN relaxation in VASP, with core levels and a triplet's single point, 3 runs (216 atoms): 1,208 to 1,553 s each on 16 vCPUs (AMD EPYC).", "r²SCAN relaxation of the perfect cell in VASP, with core levels and Bader charges (216 atoms): 645 s on 16 vCPUs (AMD EPYC).", "r²SCAN single point in VASP, and its Bader charges in critic2 (216 atoms): 600 s on 16 vCPUs (AMD EPYC).", "r²SCAN single points without a core hole and with each, in VASP, from a semilocal warm-up, 4 runs (216 atoms): 750 to 3,005 s each on 16 vCPUs (AMD EPYC, Intel Xeon).", "HSE06 single point without a core hole, in VASP, from a semilocal warm-up, 4 runs (216 atoms): 1,269 to 1,710 s each on 16 vCPUs (AMD EPYC).", "HSE06 single point with a core hole, in VASP, from a semilocal warm-up, 6 runs (216 atoms): 1,412 to 2,843 s each on 16 vCPUs (AMD EPYC, Intel Xeon).", "PBEsol single points without a core hole and with each, in VASP, from a semilocal warm-up, 4 runs (216 atoms): 412 to 1,464 s each on 16 vCPUs (AMD EPYC, Intel Xeon).", "PBEsol single point without a core hole, in VASP, from a semilocal warm-up (216 atoms): 205 s on 16 vCPUs (AMD EPYC)."]}